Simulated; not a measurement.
{"formula": "Mg14MnCrO16", "space_group": "Pmmm", "property": "refractive index and optical absorption", "method": {"name": "r²SCAN+U by independent particles, moved to HSE06's gap, without excitons, local fields, phonons or spin–orbit coupling", "program": "dft", "known_error": "We have no test on magnets, and in our tests on 54 other crystals with direct gaps over 1.2 eV, it missed the refractive index measured below the gap by 3% on average."}, "notes": ["The onsets share the error of HSE06's gap. In our tests on 44 magnetic insulators of 3d metals, HSE06 missed the measured gap, mostly an edge of absorption, by 0.7 eV on average, and was usually too wide.", "The remaining notes are on the crystal's structure and ground state.", "In our tests on oxides, the gap in r²SCAN with a U missed measured ones by 0.5 eV on average, and was about as often too wide as too narrow.", "r²SCAN+U can choose the wrong magnetic order, or give one to a crystal that really has none.", "With a U, an order of the d orbitals can distort a crystal far more than it really does."], "caution": "Some of these results are doubtful; see the notes after them.", "values": {"refractive_index_at_long_wavelengths": 1.74, "electronic_permittivity": 3.03, "refractive_index_at_589_nm": 1.78, "refractive_index_at_589_nm_by_polarisation": {"along a": 1.86, "along b": 1.74, "along c": 1.74}, "birefringence_at_long_wavelengths": 0.066, "birefringence_at_589_nm": 0.125, "abbe_number": null, "onset_of_direct_absorption_at_1_per_μm_eV": 2.93, "onset_above_band_gap_eV": 0.59, "onset_of_direct_absorption_at_10_per_μm_eV": 2.96, "direct_absorption_at_589_nm_per_μm": 0, "efficiency_of_an_ideal_solar_cell_0.5_μm_thick_by_direct_absorption_percent": 2.8}, "structure": {"cell": {"a": 4.23, "b": 8.41, "c": 8.563}, "sites": [["Mg", "1a", 0, 0, 0], ["Mg", "1g", 0, 0.5, 0.5], ["Mg", "2o", 0.5, 0.2503, 0], ["Mg", "2p", 0.5, 0.252, 0.5], ["Mg", "2s", 0.5, 0, 0.2476], ["Mg", "2t", 0.5, 0.5, 0.2535], ["Mg", "4u", 0, 0.252, 0.2512], ["Mn", "1c", 0, 0, 0.5], ["Cr", "1e", 0, 0.5, 0], ["O", "1b", 0.5, 0, 0], ["O", "1d", 0.5, 0, 0.5], ["O", "1f", 0.5, 0.5, 0], ["O", "1h", 0.5, 0.5, 0.5], ["O", "2m", 0, 0.2525, 0], ["O", "2n", 0, 0.2545, 0.5], ["O", "2q", 0, 0, 0.2408], ["O", "2r", 0, 0.5, 0.263], ["O", "4v", 0.5, 0.2498, 0.2496]], "relaxed_in": "r²SCAN+U (U = 1.7 eV on Mn and 1 eV on Cr)", "starting_structure": "a calculated one from the Materials Project"}, "ground_state": {"method": "r²SCAN+U", "program": "dft", "energy_above_hull_meV_per_atom": 48, "magnetic_order": "antiferromagnetic"}, "notes_on_the_results": {"notes": ["Every transition is moved up by 1.45 eV, which makes the least direct gap 2.34 eV, as in HSE06. That is also its band gap. The calculated cell, of 128 atoms, is nearly 64 copies of a smaller one, whose bands it folds together, so the least direct gap here may be an indirect gap of that smaller cell.", "The transition across r²SCAN+U's least direct gap is forbidden or nearly so: its Kane energy 2|p|²/m is under 0.01 eV. No transition at that point up to 3.0 eV higher has a mean Kane energy of 1 eV.", "Direct absorption that is under 1 per μm, but can still matter in a thick piece, begins at the least direct gap of 2.34 eV.", "Some polarisation reaches 1 per μm at 2.92 eV, and each has done so by 5.27 eV. But they don't all reach it at once until 5.97 eV. By axis, it is first reached at 2.92 eV along a, 5.26 eV along b and 4.49 eV along c.", "Up to 9 eV, the mean ε₂, smoothed by 0.1 eV, has a peak of 1.2 at 3.0 eV.", "The mean index rises by 0.0510 from 656 to 486 nm, for an Abbe number of 15.3, which doesn't count, since the crystal absorbs at or near those wavelengths.", "Sunlight (AM1.5G) offers 8.4 mA/cm² above the band gap of 2.34 eV, of which a film 500 nm thick on a mirror, with no reflection at its front, absorbs 1.5. With only the radiative loss of a perfect absorber with that gap, a film's efficiency would be 2.8%. That is as uncertain as the absorption near the edge.", "The shift exceeds the gap that it corrects, so the strength of the absorption near the edge is uncertain. Where that absorption is strong, the index is uncertain too, even at long wavelengths. In a magnet one shift for all transitions is crude, and those within an ion's own shell, which colour many such crystals, are missing.", "The remaining notes are on the crystal's structure and ground state.", "The crystal's relaxation began in space group P4/mmm with 32 atoms in the primitive cell, and didn't keep that symmetry.", "The lowest calculated mixture of competing phases rests on the fitted energy of Mn, with which that metal's compounds are usually off by 0.1 eV for each of its atoms, and seldom by over 0.3. Alloys and other metal-rich compounds of Mn are left out in r²SCAN+U, and one of them might lower the mixture.", "In rougher runs, whose k-points may differ, another magnetic order lies only 3.3 meV per Mn or Cr atom above the one that is given, and has a gap in r²SCAN+U that is about 0.6 eV wider."]}, "run_times": {"this_property": ["HSE06 single point (128 atoms, 4 k-points, spin-polarised): 87 s on 32 vCPUs (Intel Xeon).", "r²SCAN+U single point with independent-particle optics (128 atoms, 45 k-points, 870 bands, k·p interpolation between the k-points, spin-polarised): 14 min on 16 vCPUs (Intel Xeon).", "r²SCAN+U single point with independent-particle optics (128 atoms, 45 k-points, 1 k-point for the optics, 191 empty bands, spin-polarised): 12 min on 16 vCPUs (Intel Xeon).", "Together these used 7.8 vCPU-hours."]}}